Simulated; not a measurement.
{"formula": "CsNdNb2O7", "space_group": "P4/mmm", "property": "orbital make-up of the electronic states", "method": {"name": "r²SCAN, with Löwdin's projections of the states", "program": "our DFT code", "known_error": "In our tests on 61 crystals, our DFT code and VASP agreed within 0.05 eV on a centre and 1 point on a share nine times in ten, but another choice of orbitals often changes a share by 10 to 60% of itself, and typically moves a centre by 0.1 eV, or by 0.3 for an early metal's d and 0.7 for a metal's p."}, "notes": ["Our DFT code projects the states on free atoms' orbitals, made orthogonal by Löwdin's method, and our own script averages over energy, so counts and shares are approximate.", "A shell's centre is the mean energy of the middle 80% of its filled states, over all its element's atoms, and its marks are the means around their 10% and 90% points. Its count includes its share of the bonds, so a formally empty shell has one too.", "What a shell has below the lowest energy that is counted, as in the 2s bands of N, O and F, is left out, so its count can be short.", "Energies are from the valence-band top, and states are counted down to −12 eV, or −17 for Cs 5p. A shell may have gaps between its marks, so its centre is a mean and needn't be a level. Weight in a distant band can pull a mark far out, and the centre too.", "The shares of the highest filled and the lowest empty state are means over any states that are degenerate with them. Those within 0.3 eV can differ, since a flatter band nearby can outweigh that state.", "The rest of the states lies in shells that aren't named, such as most elements' outer s, or in no orbital, as between the atoms. Most metals' empty p shells aren't projected on, so their neighbours' counts and shares take in part of that weight.", "The empty d shell of Cs isn't projected on, so the other atoms' shares take in part of that weight.", "The d shell of Nd is wide enough to take in part of the neighbours' states, so its weight in the filled states can be too high.", "These states are calculated without spin–orbit coupling, which would split Cs 5p.", "The remaining notes are on the crystal's structure and ground state.", "Nd is calculated as trivalent, with its 4f electrons held in the core, so their moment and levels are left out. Its PAW file is pslibrary's, regenerated with an added f projector that was set by agreement with VASP.", "The gap in r²SCAN is typically 20 to 30% too narrow, by our tests."], "values": {"filled_shells": {"Cs 5p": {"electrons_per_atom": 6.0, "centre_eV": -6.68, "lower_mark_eV": -7.2, "upper_mark_eV": -5.8}, "Nd 5d": {"electrons_per_atom": 1.1, "centre_eV": -2.95, "lower_mark_eV": -4.9, "upper_mark_eV": -0.8}, "Nb 4d": {"electrons_per_atom": 2.5, "centre_eV": -4.0, "lower_mark_eV": -5.4, "upper_mark_eV": -2.0}, "O 2p": {"electrons_per_atom": 4.9, "centre_eV": -2.52, "lower_mark_eV": -4.9, "upper_mark_eV": -0.6}}, "shares_within_0.3_eV_of_the_valence_band_top_percent": {"O 2p": 95, "Nd 5d": 2, "Nb 4d": 1, "the rest": 2}, "shares_within_0.3_eV_of_the_conduction_band_bottom_percent": {"Nb 4d": 94, "O 2p": 3, "Nd 5d": 3, "the rest": 1}, "shares_of_the_highest_filled_state_percent": {"O 2p": 98, "the rest": 2}, "shares_of_the_lowest_empty_state_percent": {"Nb 4d": 95, "Nd 5d": 5}}, "structure": {"cell": {"a": 3.888, "c": 11.32}, "sites": [["Cs", "1a", 0, 0, 0], ["Nd", "1b", 0, 0, 0.5], ["Nb", "2h", 0.5, 0.5, 0.3025], ["O", "1d", 0.5, 0.5, 0.5], ["O", "2h", 0.5, 0.5, 0.1456], ["O", "4i", 0, 0.5, 0.3408]], "relaxed_in": "r²SCAN", "starting_structure": "a calculated one from the Open Quantum Materials Database"}, "ground_state": {"method": "r²SCAN", "program": "our DFT code", "energy_above_hull_meV_per_atom": 42, "magnetic_order_without_4f_moments": "none"}, "notes_on_the_results": {"notes": ["The highest energy at which Cs 5p holds most of the states is −5.92 eV, and the next band begins 0.25 eV above that.", "The remaining notes are on the crystal's structure and ground state.", "Another structure of this formula, a measured one (COD 1532290) in space group Pmc2_1, lies 29 meV per atom below the crystal."]}, "run_times": {"this_property": ["Our DFT code, r²SCAN single point with density of states (11 atoms, 147 k-points, 980-point k-mesh for the density of states): 5 s on 16 vCPUs (AMD EPYC)."]}}